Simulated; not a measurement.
{"formula": "ZnCm2(SO4)2(TeO3)2", "space_group": "P-1", "property": "relaxed structure and formation energy", "method": {"name": "r²SCAN", "program": "dft", "known_error": "On compounds of Pa to Cm in our tests, with or without rVV10, it missed over 50 measured formation enthalpies by 0.07 to 0.08 eV per atom and 147 volumes by 2.2% on average."}, "notes": ["DFT took every step of the relaxation. No distortion of lower symmetry was looked for, except any that an order of spins or orbitals brings, so the crystal may be unstable against one.", "The values with spin–orbit coupling rest on a further run, with no atom moved and the spins started along c. All the others leave it out. With Pa to Cm we haven't tested the coupling's effect on the formation energy against measurement, and it can differ much between functionals and between programs.", "The hull is built from a list of measured and predicted phases of these elements, in the same method. Most of those were relaxed by a learned potential and then loosely by DFT, which in a few left the potential's cell as it was.", "In our tests the cohesive energies of Th to Cm missed by up to 1 eV per atom.", "The density takes Cm's mass number as 247.", "A label such as O1 counts that element's sites, in the structure's order.", "Our list of phases has no other structure of this formula, so none was compared.", "Nearly all the compounds of Cm from which the hull is built are copies of like elements' compounds, so a missing competing phase is likelier than usual.", "Curium has no stable isotope, so this crystal is radioactive.", "The gap in r²SCAN is typically 20 to 30% too narrow, by our tests.", "With spin–orbit coupling a gap in r²SCAN is usually too narrow, so it needn't be nearer the real one than the gap without.", "r²SCAN can choose the wrong magnetic order, or give one to a crystal that really has none."], "values": {"formation_energy_eV_per_atom": -2.006, "energy_above_hull_meV_per_atom": 0, "cohesive_energy_eV_per_atom": 4.83, "band_gap_eV": 4.46, "gap_is_direct": false, "least_direct_gap_eV": 4.5, "density_g_per_cm3": 6.11, "volume_Å3_per_atom": 14.28, "magnetic_order": "antiferromagnetic", "kind_of_order_is_decided_in_this_method": true, "net_moment_μB_per_formula_unit": 0.0, "formation_energy_with_spin_orbit_eV_per_atom": -1.991, "band_gap_with_spin_orbit_eV": 3.8, "dimensions_of_bonding": 3, "is_polar": false, "nearest_neighbours_Å": {"S–O": 1.47, "Te–O": 1.88, "Zn–O": 2.03, "Cm–O": 2.35}, "neighbours": {"Zn": "6 O (2 at 2.03 and 4 at 2.12 Å) [ZnO₆ octahedron, angles 86 to 94°]", "Cm": "8 O at 2.35 to 2.59 Å", "Te": "3 O (1 at 1.88, 1 at 1.89 and 1 at 1.90 Å) [TeO₃ trigonal pyramid]", "S": "4 O (3 at 1.47 and 1 at 1.50 Å)", "O1 and O7": "1 S at 1.47 Å and 1 Cm at 2.41 to 2.53 Å", "O2": "1 S at 1.47 Å and 1 Zn at 2.12 Å (S–O–Zn 136°)", "O3": "1 S at 1.50 Å and 2 Cm at 2.49 and 2.59 Å", "O4 and O6": "1 Te at 1.88 to 1.90 Å, 1 Zn at 2.03 to 2.12 Å and 1 Cm at 2.35 to 2.56 Å", "O5": "1 Te at 1.89 Å and 2 Cm at 2.39 and 2.42 Å"}, "shortest_distances_of_other_pairs_Å": {"Zn–Cm": 3.49, "Cm–Cm": 3.91}, "lowest_mixture_of_other_formulas": [{"formula": "Cm2Te4SO14", "space_group": "P-1", "share_of_atoms": 0.5, "formation_energy_eV_per_atom": -1.846, "structure_is_by_analogy": true}, {"formula": "Cm2(SO4)3", "space_group": "C2/c", "share_of_atoms": 0.405, "formation_energy_eV_per_atom": -2.234, "structure_is_by_analogy": true}, {"formula": "ZnO", "space_group": "P6_3mc", "share_of_atoms": 0.095, "formation_energy_eV_per_atom": -1.636, "structure_is_from": "the Materials Project"}], "energy_above_that_mixture_meV_per_atom": -23}, "structure": {"cell": {"a": 5.328, "b": 7.966, "c": 8.228, "alpha": 64.04, "beta": 73.13, "gamma": 85.75}, "sites": [["Zn", "1a", 0, 0, 0], ["Cm", "2i", 0.0846, 0.2511, 0.5164], ["Te", "2i", 0.4828, 0.7323, 0.1556], ["S", "2i", 0.2322, 0.7516, 0.7551], ["O", "2i", 0.1005, 0.5915, 0.7615], ["O", "2i", 0.1234, 0.7746, 0.9294], ["O", "2i", 0.1822, 0.9192, 0.5902], ["O", "2i", 0.251, 0.9243, 0.1604], ["O", "2i", 0.2567, 0.5653, 0.3889], ["O", "2i", 0.2814, 0.191, 0.7556], ["O", "2i", 0.4833, 0.2715, 0.2755]], "relaxed_in": "r²SCAN", "before_relaxation": {"source": "a guess, made by putting other elements into another crystal's structure, with its cell estimated from like compounds, by learned potentials and a fit to DFT's volumes", "space_group": "P-1", "cell": {"a": 5.309, "b": 7.921, "c": 8.181, "alpha": 64.22, "beta": 73.13, "gamma": 85.86}, "sites": [["Zn", "1a", 0, 0, 0], ["Cm", "2i", 0.0875, 0.2523, 0.5144], ["Te", "2i", 0.4809, 0.7332, 0.1583], ["S", "2i", 0.2304, 0.7526, 0.7533], ["O", "2i", 0.0971, 0.5942, 0.758], ["O", "2i", 0.1246, 0.7722, 0.9297], ["O", "2i", 0.1781, 0.9211, 0.5904], ["O", "2i", 0.2494, 0.9261, 0.1626], ["O", "2i", 0.251, 0.5663, 0.3914], ["O", "2i", 0.2803, 0.1916, 0.7526], ["O", "2i", 0.4857, 0.272, 0.2786]]}}, "notes_on_the_results": {"notes": ["Through its 6 O, Zn shares edges with 2 Cm, and corners with 4 Te and 2 S. Through its 8 O, Cm shares edges with 1 Zn, 2 Cm, 1 Te and 1 S, and corners with 2 Te and 2 S. Through its 3 O, Te shares an edge with 1 Cm, and corners with 2 Zn and 2 Cm. Through its 4 O, S shares an edge with 1 Cm, and corners with 1 Zn and 2 Cm.", "The formation energy is relative to hcp Zn, antiferromagnetic distorted double hcp Cm, trigonal Te, orthorhombic S₈ and O₂ molecules.", "The relaxed crystal is itself among the listed phases, one built by analogy with a form of Sm₂ZnTe₂S₂O₁₄.", "The band gap is indirect, from a point near k = (−0.14, 0.27, 0.25) to the zone-boundary point k = (0.5, −0.5, 0). The least direct gap lies at the zone-boundary point k = (0.5, 0, 0.5). Here k is in the reciprocal axes of the conventional cell."]}, "run_times": {"relaxation_and_ground_state": ["r²SCAN single point, 23 runs (spin-polarised): from 15 s (42 atoms, 20 k-points, light settings) to 2.2 min (21 atoms, 140 k-points) on 16 vCPUs, summing to 14 min.", "r²SCAN relaxation (21 atoms, 45 k-points, spin-polarised, 9 steps): 2.4 min on 16 vCPUs (Intel Xeon).", "r²SCAN single point with band energies, 3 runs (21 atoms, spin-polarised): from 43 s (24 k-points, bands at 15 k-points) to 5.0 min (140 k-points, bands at 151 k-points) on 16 vCPUs (Intel Xeon), summing to 7.7 min.", "r²SCAN+SOC single point with band energies, 2 runs (21 atoms, 24 k-points): 4.0 min (bands at 15 k-points) and 32 min (with a search for the band edges over many further k-points) on 16 vCPUs (Intel Xeon).", "Together these used 16 vCPU-hours."]}}